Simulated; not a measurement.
{"material": "amorphous Fe₆₇B₂₅Hf₈", "nominal_atomic_percent": {"B": 25.0, "Fe": 67.0, "Hf": 8.0}, "how_its_cells_were_made": "The learned potential PET-OMat-S 1.0 cooled 4 melts of about 100 atoms (starting temperature 2600 to 4200 K) at 71 to 120 K/ps, with its pressure corrected to DFT's, to 45% of their starting temperature, and then to 300 K in a few ps. VASP, in r²SCAN at one k-point, with collinear spin from a ferromagnetic start, then relaxed each glass's atoms and volume at 0 K. So fast a quench leaves more disorder than a real glass has, and the composition may really crystallise or unmix.", "cell": "Number 1 of 4. One cell's values scatter about the glass's.", "atoms_in_the_cell": {"B": 24, "Fe": 65, "Hf": 8}, "structure": {"method": "A learned potential's quench, relaxed in r²SCAN by VASP.", "cubic_cell_side_angstrom": 10.216, "positions_angstrom": {"B": [[2.36, 4.77, 0.53], [8.4, 7.16, 1.54], [8.23, 7.48, 10.01], [0.36, 2.38, 0.1], [9.49, 0.16, 4.67], [9.79, 6.56, 6.53], [0.58, 2.53, 6.71], [7.7, 5.92, 2.55], [2.57, 5.89, 6.65], [0.98, 5.73, 7.35], [3.24, 2.63, 8.51], [8.57, 4.71, 8.44], [8.29, 5.91, 7.08], [2.25, 10.13, 3.36], [1.06, 7.44, 3.78], [4.21, 8.64, 5.46], [5.96, 8.54, 2.48], [7.2, 0.93, 1.31], [3.85, 4.24, 1.3], [6.5, 2.33, 0.51], [9.72, 1.1, 9.43], [0.21, 4.41, 3.56], [7.69, 9.9, 7.75], [5.32, 4.64, 5.45]], "Fe": [[1.22, 3.33, 4.95], [2.46, 6.0, 8.82], [6.82, 4.6, 4.08], [3.28, 0.59, 9.18], [7.94, 0.3, 3.3], [4.66, 4.29, 3.24], [6.71, 8.56, 9.03], [0.22, 9.45, 3.05], [1.32, 1.86, 8.55], [9.98, 8.25, 0.97], [5.52, 0.38, 2.56], [4.02, 8.66, 3.25], [3.37, 4.01, 5.31], [9.15, 9.25, 9.27], [4.63, 2.38, 1.57], [1.13, 6.34, 0.69], [2.04, 8.69, 4.94], [8.79, 5.6, 4.81], [4.14, 4.41, 9.44], [7.07, 2.52, 2.6], [8.61, 5.42, 0.37], [8.56, 2.81, 0.57], [7.13, 4.22, 6.62], [9.19, 0.51, 1.16], [9.15, 2.68, 8.16], [8.65, 4.16, 2.65], [5.09, 2.16, 9.26], [3.64, 7.64, 7.12], [4.93, 3.13, 7.19], [8.42, 8.03, 7.27], [10.0, 6.36, 2.76], [5.51, 0.17, 0.09], [9.8, 4.45, 6.78], [7.8, 7.97, 3.4], [1.21, 0.86, 4.97], [0.4, 4.14, 1.33], [4.57, 8.46, 0.93], [6.97, 6.08, 8.74], [9.86, 6.65, 8.81], [5.77, 6.62, 3.17], [7.77, 9.97, 5.71], [3.67, 6.32, 1.3], [4.75, 7.15, 9.1], [6.18, 4.46, 1.2], [6.41, 6.89, 0.9], [2.97, 1.86, 6.38], [6.9, 3.6, 9.0], [4.52, 5.44, 7.22], [1.13, 7.8, 7.04], [3.74, 0.28, 4.79], [9.65, 8.19, 5.06], [2.46, 2.68, 0.44], [7.18, 1.74, 7.14], [2.54, 9.78, 7.04], [1.01, 5.81, 5.09], [0.46, 4.37, 9.21], [5.95, 9.24, 4.48], [7.43, 9.07, 1.1], [3.11, 2.14, 3.53], [2.03, 8.22, 2.13], [1.12, 0.32, 0.33], [7.57, 0.98, 9.37], [2.28, 4.4, 2.78], [3.18, 0.32, 1.56], [2.11, 3.94, 7.41]], "Hf": [[6.3, 7.05, 6.0], [5.64, 2.08, 4.84], [5.24, 10.06, 7.3], [3.5, 6.44, 4.45], [0.57, 1.95, 2.62], [10.08, 0.14, 7.1], [2.13, 8.42, 9.52], [8.8, 2.57, 5.05]]}}, "density": {"method": "The volume that VASP's r²SCAN gave after the learned potential's quench.", "known_error": "Against 31 measured amorphous metals it was 3% high on average, and its root-mean-square error in a change was 9%.", "g_per_cm3": 8.28}}